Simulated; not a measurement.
{"what": "Modifying a surface, as before an etch: added Cl, on bare Pt(111)", "coverage": "9 Cl atoms in the cell, which is 11.2 per nm², or 3/4 for each (1×1) cell of the unreconstructed face", "series": "The coverage changes, through 1, 3, 4, 6, 9 and 12 in the cell.", "method": "Plane-wave PAW DFT in our DFT code, with a smooth cutoff centred on 570 eV, a shifted 4×4 mesh, a dipole correction, and Gaussian smearing of 0.2 eV, extrapolated to zero. Slabs and gases were relaxed in r²SCAN+rVV10. RPBE and rev-vdW-DF2 are single points on the r²SCAN+rVV10 structures and lattice, and of those only rev-vdW-DF2 has dispersion. The cell keeps the untreated lattice, so a modified layer can be strained. Energies have no zero-point, thermal or spin–orbit terms, and none is a barrier. Each slab's energy had a search for lower electronic states, spin-polarised ones included. Each gas is the lowest of a few shapes, in each functional's own lowest spin, which needn't be the measured ground state.", "starting_surface": "Pt₆₀, over 80.1 Å². The slab was cut from the bulk crystal, with 5 atomic layers. The lowest 2 are held at the bulk's places.", "search": "Basin hopping with short anneals, on the learned potentials PET-MAD-XS and PET-MAD-S (1.6), which have no spin, tried 11,876 structures, with the added atoms on the surface, in its bonds and beneath it. From the lowest, 200 more were tried on another learned potential. The lowest structures on like materials, at a lower coverage (repeated at other sites) and with other added elements were also tried here, first on a learned potential. The surface's own atoms could move, but none was added or lost. A structure didn't count if a molecule had come off, if two like added atoms had bonded, if one lay among the held atoms, or if it stood over 6 Å above the starting top. DFT calculated 19 of them and relaxed 13, with PET-MAD-S choosing the optimiser's steps. The lowest in this cell needn't be the real surface's form, nor one that it can reach.", "known_errors": "This kind's check against measurements passed for structures, and missed for energies and levels. In r²SCAN+rVV10, 25 bond lengths of adatoms on metals, Si and Ge were off by a mean 1.3% (0.03 Å), and the commonest site was right in all 30 layers, though for I on Ni(100) the lowest structure was a rebuilt one, and not the measured overlayer. It overbound H, O, Cl and I on metals by a mean 12% of the bond to the free atom (0.41 eV in 14 cases, against a mark of 8%), and by 28% in the four with a halogen. On those 14, rev-vdW-DF2 erred by 12% and RPBE by 5%. They take the lowest calculated coverage, which can be below the measured one. In r²SCAN+rVV10, eight changes of a work function, ionisation energy or electron affinity were off by a mean 38% (0.51 eV, against a mark of 25%), and 11 of 12 measured signs were right. The largest error was 87% (2.6 eV), for O on diamond, where the search found a rebuilt layer that the real surface needn't have. Against nine measured enthalpies of reactions among main-group gases, the bare electronic energies were off by a mean 2% (0.16 eV) in r²SCAN+rVV10, 8% in RPBE, 5% in rev-vdW-DF2 and 2% in HSE06. Against four of tungsten's fluorides, which also lack spin–orbit coupling, r²SCAN+rVV10 overbound by a mean 7% (0.9 eV). Removal energies haven't been checked against measurements, and aren't etch rates. They can jump by several eV between coverages, with how well the hole heals. Of about 1,600 whose remaining atoms another calculation also reached, a fifth were over 10% lower with the rest in its lowest known form. RPBE's removal energies can be far below the others'. In one test each on Si, TiN and HfO₂, relaxing the slabs in RPBE at its own volume raised them by 1, 5 and 19% (up to 0.65 eV), which closed under a fifth of that difference. A second search, twice as hard and from another seed, ended over 0.05 eV a cell above or below the first in 3 of 78 plain overlayers, and in 33 of 76 rebuilt layers. Those 33 differed by a median 3% of the mean reaction energy (0.04 eV), and four by over 10%. On the same structures and one k-point, VASP differed from our DFT code by a mean 0.7% in both 173 reaction energies (0.01 eV) and 100 removal energies (0.03 eV). Lower structures can still have been missed. A rebuilt layer's shift of levels depends on the structure that its search ended in, which all the methods share. In 76 such layers a second search moved it by a mean 22% (0.24 eV) in r²SCAN+rVV10, and by up to 2 eV, with a change of sign. It moved 78 plain overlayers' shifts by a mean 4%, and seven of those by 0.05 to 0.5 eV.", "doubts": ["Some of these results are doubtful; see the notes after them."], "lowest_structure_in_r²SCAN+rVV10": "Back bonds broken in the cell: 9. Added atoms that lie beneath a neighbour: 2. Atoms other than H, N, O, S and halogens that lie over 1.2 Å from the starting places that they best match: 1 Pt (up to 5.0 Å; 1 lifted by over 1.5 Å, and at most 3.4).", "reaction_energies_eV (negative is downhill)": [{"reaction": "1/2 Cl₂(g) → Cl(surface)", "mean_from_the_starting_surface": {"r²SCAN+rVV10": -1.31, "RPBE": -0.68, "rev-vdW-DF2": -1.13}, "methods_on_its_sign": "they agree", "mean_from_6_to_9_in_the_cell": {"r²SCAN+rVV10": -0.92, "RPBE": -0.55, "rev-vdW-DF2": -0.82}}, {"reaction": "Cl(g) → Cl(surface)", "mean_from_the_starting_surface": {"r²SCAN+rVV10": -2.62, "RPBE": -1.97, "rev-vdW-DF2": -2.54}, "methods_on_its_sign": "they agree"}, {"reaction": "HCl(g) → Cl(surface) + 1/2 H₂(g)", "mean_from_the_starting_surface": {"r²SCAN+rVV10": -0.35, "RPBE": 0.23, "rev-vdW-DF2": -0.27}, "methods_on_its_sign": "they disagree, though the two with dispersion agree"}], "taking_off_an_atom": {"about": "The energy to take one atom of the surface into the gas, alone or with ligands from within 5 Å. PET-MAD-S ranked up to 12 unlike atoms that have enough within that reach, mostly with only their own and the nearest others, and DFT relaxed what the easiest of those left behind. That had no further search, so each value is an upper bound on its reaction's energy in this cell. A lone atom was taken from a modified site. Bonds and moves are net changes, since a like atom can drop into the hole. Only these products were tried.", "from_this_surface": [{"leaves_as": "PtCl₂(g)", "its_unpaired_electrons_in_r²SCAN+rVV10": 2, "energy_eV": {"r²SCAN+rVV10": 2.33, "RPBE": 1.08, "rev-vdW-DF2": 2.23}, "methods_on_the_sign": "they agree", "bonds_cut": {"Pt–Cl": 2}, "its_ligands": "It had 2 of its 2 ligands already.", "atoms_tried": 11, "largest_move_of_the_rest_Å": 0.34}, {"leaves_as": "PtCl₄(g)", "its_unpaired_electrons_in_r²SCAN+rVV10": 2, "energy_eV": {"r²SCAN+rVV10": 2.92, "RPBE": 0.71, "rev-vdW-DF2": 2.58}, "methods_on_the_sign": "they agree", "bonds_cut": {"Pt–Cl": 3}, "net_bonds_gained_by_the_rest": {"Pt–Cl": 1}, "its_ligands": "It had 4 of its 4 ligands, but by the net change it left 1 of those behind, and took 1 from other atoms.", "atoms_tried": 11, "largest_move_of_the_rest_Å": 1.55}], "from_the_starting_surface": [{"leaves_as": "Pt(g)", "its_unpaired_electrons_in_r²SCAN+rVV10": 2, "energy_eV": {"r²SCAN+rVV10": 7.4, "RPBE": 5.82, "rev-vdW-DF2": 7.03}, "methods_on_the_sign": "they agree", "bonds_cut": {"Pt–Pt": 9}, "atoms_tried": 1, "largest_move_of_the_rest_Å": 0.11, "doubts": ["Some of these results are doubtful; see the notes after them."], "notes_on_the_results": {"doubts": ["It's magnetic in r²SCAN+rVV10 (11.0 μB over all atoms) but hardly or not at all in RPBE, so that may be r²SCAN's known excess of magnetism."]}}]}, "the_modified_layer": {"about": "All in r²SCAN+rVV10, as means over each group. For the surface's own atoms, two numbers are the values before and after the modification. Bonds are judged by distance. A back bond joins two of the starting surface's atoms, other than H and terminal groups, and counts as broken once it's 25% longer or another atom has gone into it. ICOHP (more negative for a stronger covalent bond, and not a bond energy) and the bond order ICOBI come from our DFT code's own, still provisional projection, and compare only between bonds of the same elements. Bader's charges are left out where their basins are in doubt. Löwdin's depend on the projection, and show only trends.", "added_atoms": [{"atoms": "4 Cl, bonded to 2 Pt", "height_over_those_Å": 1.84, "Bader_charge_e": -0.25, "Löwdin_charge_e": -0.16, "Cl–Pt": {"length_Å": 2.352, "range_Å": [2.32, 2.41], "ICOHP_eV": -2.43, "ICOBI": 0.36}}, {"atoms": "3 Cl, bonded to 1 Pt", "height_over_those_Å": 1.47, "Bader_charge_e": -0.34, "Löwdin_charge_e": -0.3, "Cl–Pt": {"length_Å": 2.263, "ICOHP_eV": -3.39, "ICOBI": 0.55}}, {"atoms": "2 Cl, bonded to 2 Pt, with at least one of those over 0.6 Å above it", "height_over_those_Å": 0.67, "Bader_charge_e": -0.27, "Löwdin_charge_e": -0.15, "Cl–Pt": {"length_Å": 2.314, "range_Å": [2.29, 2.35], "ICOHP_eV": -2.76, "ICOBI": 0.4}}], "lowest_and_highest_added_atom_over_the_starting_top_Å": [1.69, 4.57], "mean_distance_to_the_nearest_like_added_atom_Å": {"Cl": 3.21}, "the_surface's_atoms": [{"atoms": "11 Pt, bonded to 1 Cl of the added atoms", "rise_Å": 0.0, "Bader_charge_e": [-0.05, 0.16], "change_of_Löwdin_charge_e": 0.19, "size_of_the_Hirshfeld_moment_μB": [0.18, 0], "back_bonds_an_atom": {"before": 9.0, "kept": 8.5, "broken": 0.5}, "kept_back_bonds": {"to": "Pt", "length_Å": [2.783, 2.774], "ICOHP_eV": [-1.08, -1.05], "ICOBI": [0.183, 0.168]}}, {"atoms": "1 lifted Pt, bonded to 4 Cl of the added atoms", "rise_Å": 3.43, "Bader_charge_e": [-0.06, 0.74], "change_of_Löwdin_charge_e": 0.58, "size_of_the_Hirshfeld_moment_μB": [0.18, 0], "back_bonds_an_atom": {"before": 9.0, "kept": 0.0, "broken": 9.0}}], "broken_back_bonds_in_the_cell": 9, "the_cell's_net_and_summed_absolute_moments_μB": {"before": [14.55, 14.5]}}, "levels_eV": {"work_function_before_and_after": {"r²SCAN+rVV10": [5.79, 7.15], "RPBE": [5.5, 6.78], "rev-vdW-DF2": [5.93, 7.01]}, "its_change": {"r²SCAN+rVV10": 1.36, "RPBE": 1.28, "rev-vdW-DF2": 1.08}}, "other_structures": {"others_that_r²SCAN+rVV10_relaxed_to_within_0.01_to_0.2_eV_a_cell": 8, "some_with_other_sites_or_bonds (which needn't be the next lowest)": [{"r²SCAN+rVV10_energy_above_this_one_eV_a_cell": 0.29, "added_atoms": "3 Cl bonded to 1 Pt; 3 Cl bonded to 2 Pt; 3 Cl bonded to 2 Pt, with at least one of those over 0.6 Å above it. Broken bonds of the surface's own: 9."}, {"r²SCAN+rVV10_energy_above_this_one_eV_a_cell": 2.06, "added_atoms": "6 Cl bonded to 1 Pt; 3 Cl bonded to 2 Pt. Broken bonds of the surface's own: 0."}]}, "structure": {"about": "Relaxed in r²SCAN+rVV10, in Cartesian Å, and without its 36 deepest atoms.", "cell": [[9.615, 0.0, 0.0], [-4.807, 8.327, 0.0], [0.0, 0.0, 29.0]], "added": ["Cl 3.03 2.06 15.62", "Cl 0.35 3.83 15.51", "Cl -3.01 8.33 13.53", "Cl -0.96 1.74 13.47", "Cl 6.05 5.20 13.35", "Cl 5.21 1.96 13.01", "Cl -0.30 5.56 12.82", "Cl 2.54 7.15 12.79", "Cl 2.57 3.97 12.74"], "others": ["Pt 1.09 1.96 14.48", "Pt -3.19 8.33 11.22", "Pt -0.78 1.42 11.15", "Pt 6.36 5.51 11.11", "Pt 4.02 1.31 11.06", "Pt 6.41 2.72 11.06", "Pt -0.82 4.15 11.02", "Pt 4.05 6.95 11.02", "Pt -0.81 6.92 11.01", "Pt 1.59 2.76 10.99", "Pt 1.60 8.26 10.93", "Pt 3.99 4.20 10.91", "Pt -1.60 8.30 8.87", "Pt 5.58 6.96 8.87", "Pt 0.82 1.42 8.86", "Pt -1.61 2.82 8.85", "Pt 0.81 4.20 8.79", "Pt 5.56 4.16 8.77", "Pt 0.81 6.88 8.77", "Pt -1.66 5.55 8.77", "Pt 3.15 5.57 8.76", "Pt 5.64 1.33 8.75", "Pt 8.05 0.04 8.75", "Pt 3.21 2.74 8.71"]}, "second_search": {"method": "A random sample of series was searched again, twice as hard and from another seed, with the same DFT. The rest of this record is the first search's.", "lowest_structure_in_r²SCAN+rVV10": "Back bonds broken in the cell: 9. Added atoms that lie beneath a neighbour: 2. Atoms other than H, N, O, S and halogens that lie over 1.2 Å from the starting places that they best match: 1 Pt (up to 5.0 Å; 1 lifted by over 1.5 Å, and at most 3.4).", "mean_energy_of 1/2 Cl₂(g) → Cl(surface), eV": {"r²SCAN+rVV10": -1.31, "RPBE": -0.68, "rev-vdW-DF2": -1.13}, "change_of_the_work_function_eV": {"r²SCAN+rVV10": 1.36, "RPBE": 1.28, "rev-vdW-DF2": 1.08}}, "notes_on_the_results": {"doubts": ["Of the starting surface: It's magnetic in r²SCAN+rVV10 (14.5 μB over all atoms) but hardly or not at all in RPBE, so that may be r²SCAN's known excess of magnetism."]}, "run_times": ["r²SCAN+rVV10 relaxation of the starting surface in our DFT code, with other functionals' single points (60 atoms): 2,117 s on 16 vCPUs (AMD EPYC).", "r²SCAN+rVV10 relaxations of a gas in our DFT code, with other functionals' single points, 7 runs (1 to 5 atoms): 29 to 3,098 s each on 8 vCPUs (AMD EPYC, Intel Xeon).", "relaxations with the treatment undone, on the learned potential PET-MAD-S (1.6): 30 s on 32 vCPUs (AMD EPYC).", "r²SCAN+rVV10 relaxations of the surfaces that products leave behind, in our DFT code, with other functionals' single points, 2 runs (59 to 64 atoms): 1,170 to 2,487 s each on 32 vCPUs (AMD EPYC).", "basin hopping on the learned potentials PET-MAD-XS and PET-MAD-S (1.6), 4 runs (69 atoms): 1,055 to 1,911 s each on 16 vCPUs (AMD EPYC, Intel Xeon).", "random changes to structures, with no calculation, 2 runs: 6 s each on 4 vCPUs (Intel Xeon).", "relaxations with a learned potential, and not DFT, 5 runs (69 atoms): 1 to 23 s each on one shared H100.", "r²SCAN+rVV10 relaxations of a coverage's candidates in our DFT code, with other functionals' single points, 2 runs (69 atoms): 9,408 to 10,155 s each on 32 vCPUs (AMD EPYC)."]}